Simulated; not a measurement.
{"fragment": "HCl", "formula": "HCl", "face": "C54-TiSi₂(111)", "about": "Part of a network of reactions for the thermal atomic layer deposition of TiSi2 on itself. The slab was cut from the crystal at rev-vdW-DF2's lattice (a = 4.805, b = 8.267, c = 8.541 Å), and is 6.9 Å thick, with its lowest 42% of atoms held and Si outermost. In rev-vdW-DF2 it had the lowest surface energy of 26 endings of 9 low-index faces that aren't polar, each in its smallest cell, at chemical potentials midway between those of the film's equilibria with its two neighbouring solids. In rev-vdW-DF2's tests of this slab with Cl, CO and an adatom, a finer k-mesh than the energies' moved an energy of adsorption by up to 0.01 eV (1.1%), a wider cell (where the site was the same) by 0.006 eV (0.5%), and more held layers by 0.04 eV (3.5%), where the percentages are of those energies' mean size. The film is taken to be this form of the crystal, though it may grow in another, or be amorphous.", "method": "Plane-wave PAW DFT. rev-vdW-DF2 made the structures and vibrations, from starts that learned potentials proposed, and r²SCAN+rVV10, optB88-vdW and RPBE are single points on those structures. optB88-vdW is close kin to rev-vdW-DF2, so their agreement shows little, and RPBE has no dispersion, so it binds large fragments too weakly. A star marks what is adsorbed. Each fragment is alone in its cell on a clean face, where a film that grows is crowded and rough. Energies are electronic, with no zero-point energy unless they say so. The slab is Ti24Si48, with its lowest 30 atoms held, in a cell of 1.36 nm² by 22.5 Å, with a dipole correction. Its k-mesh is 2×2 shifted for structures and 3×3 for energies, which are extrapolated from a Gaussian smearing of 0.2 eV. Each energy had a search for lower electronic states. rev-vdW-DF2's also tested for a magnet, and the other methods have spin only where it found one. Free molecules and solids were relaxed in rev-vdW-DF2 too, in cells and meshes of their own, and each method has one cutoff for them and the slab. Atoms count as bonded within 1.22 times the sum of their covalent radii plus 0.1 Å, and hollows of different stacking aren't told apart. Wavenumbers are with the slab held still, so by the reduced mass the stretch of a bond to one of its atoms is too low, by up to about half where that atom is much the lighter.", "search": "The learned potential PET-MAD relaxed 32 starts, which were made by docking it at random sites. It then tried 16 changes to the lowest. Another learned potential relaxed 48 more starts. DFT relaxed 5 of the proposed structures.", "known_errors": ["Against 9 binding energies of H, O and small molecules on Ru, Rh and Ir, derived from measurements, the mean absolute error was 0.33 eV (29% of the mean size) in rev-vdW-DF2, 0.49 (43%) in r²SCAN+rVV10, 0.33 (29%) in optB88-vdW and 0.29 (25%) in RPBE. In rev-vdW-DF2, all of them were too strong. RPBE's error is mostly that of NH₃ and two alkanes, which it binds too weakly or not at all. In rev-vdW-DF2, 7 differences between them of over 0.2 eV (0.61 on average) were 25% off, and 100% had the right sign. So rev-vdW-DF2 missed our pass mark (0.2 eV and 25%, with differences under 50% off and 85% right in sign). Trends between faces are barely tested. No measured case had a halogen, a precursor or a large ligand, or was on Mo or a compound.", "A random 75 early fragments were searched again, about three times as hard and from another seed. In rev-vdW-DF2 that found a state over 0.1 eV lower (3% of a mean formation energy) in 6 of them, by at most 0.8 eV. The larger ones among them had had about 50 to 65 starts on PET-MAD, where later ones have 112."], "first_starts_that_became_something_else_on_PET-MAD": {"Cl* + H*": 3}, "adsorption_energy_eV": {"reaction": "HCl(g) → HCl*", "rev-vdW-DF2": -0.23, "r²SCAN+rVV10": -0.23, "optB88-vdW": -0.26, "RPBE": 0.03, "range": "0.29 eV, 155% of their mean size (0.03 eV without RPBE)", "signs": "too near zero to tell"}, "desorption": {"about": "Whole, by detailed balance with an ideal gas, assuming that every collision sticks with no barrier, on 15 sites a nm². It may react sooner. The adsorbate's atoms vibrate harmonically on a rigid slab, with imaginary modes and those under 50 cm⁻¹ raised to that, which understates the entropy of what is loosely bound.", "°C": [200, 300, 400], "rev-vdW-DF2_zero_point_change_on_adsorbing_eV": 0.02, "free_energy_of_adsorption_at_10_Pa_eV": {"rev-vdW-DF2": [0.73, 0.92, 1.1], "r²SCAN+rVV10": [0.73, 0.92, 1.1], "optB88-vdW": [0.7, 0.89, 1.07]}, "log10_rate_constant_per_s": {"rev-vdW-DF2": [11.9, 12.1, 12.3], "r²SCAN+rVV10": [11.9, 12.1, 12.3], "optB88-vdW": [11.5, 11.9, 12.1], "range": [0.4, 0.2, 0.2]}, "unbound_at_this_structure_or_too_weakly_bound_for_a_rate_in": ["RPBE"]}, "in_rev-vdW-DF2": {"bonded": "no bond to the slab", "bonds_to_the_slab_Å": "none, and the nearest contact is 2.62 Å", "own_bonds_Å": {"Cl1–H2": 1.31}, "bader_charge_e": -0.08, "bader_charges_e": {"Cl1": -0.33, "H2": 0.26}, "work_function_eV": {"clean": 4.68, "with_it": 4.94}, "largest_move_of_a_slab_atom_Å": 0.04, "wavenumbers_cm-1": "17 35 57 238 278 2537", "poses_and_their_eV_above_it_on_the_structures_mesh": [["no bond to the slab", 0.0], ["no bond to the slab", 0.02]], "structure_Å": "Cl1 0.00 0.00 2.77; H2 0.37 -0.65 1.70"}, "run_times": ["a search for a fragment's poses with the learned potential PET-MAD (74 atoms): 150 s on 16 vCPUs (AMD EPYC).", "relaxations with a learned potential, and not DFT (74 atoms): 5 s on one shared H100.", "rev-vdW-DF2 relaxation of a slab, 6 runs (72 to 74 atoms): 25 to 130 s each on 16 vCPUs (AMD EPYC).", "rev-vdW-DF2 single point on a slab, with a search for lower electronic states, 3 runs (72 to 74 atoms): 15 to 288 s each on 16 vCPUs (AMD EPYC).", "r²SCAN+rVV10 single point on a slab, with a search for lower electronic states, 2 runs (72 to 74 atoms): 68 to 95 s each on 16 vCPUs (AMD EPYC).", "optB88-vdW single point on a slab, with a search for lower electronic states, 2 runs (72 to 74 atoms): 23 to 61 s each on 16 vCPUs (AMD EPYC).", "RPBE single point on a slab, with a search for lower electronic states, 2 runs (72 to 74 atoms): 31 to 36 s each on 16 vCPUs (AMD EPYC).", "rev-vdW-DF2 force constants of an adsorbate by finite differences in the DFT code (74 atoms): 221 s on 16 vCPUs (AMD EPYC)."]}